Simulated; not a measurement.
{"formula": "IrSe2", "space_group": "Pnma", "property": "elastic stiffness", "method": {"name": "r²SCAN, from the stresses under strains of about 1% with the atoms relaxed, at 0 K", "program": "our DFT code", "known_error": "In our tests of r²SCAN on semiconductors and insulators without moments, the bulk modulus was typically 6% from the measured one (167 crystals), and the shear modulus 4%, mostly too high (57). The strained cells have tetrahedra with Blöchl's correction."}, "notes": ["The constants are the independent ones, in Voigt's notation, with x along a and y in the plane of a and b.", "The first three moduli are a polycrystal's, as Hill's means of Reuss's and Voigt's bounds, and they give the sound speeds and the Debye temperature. The hydrostatic bulk modulus is a single crystal's, in the limit of zero pressure. The minimum conductivity is Cahill's estimate of what vibrations alone would carry in the same solid fully disordered, at high temperature, and isn't the crystal's.", "An elastically stable crystal can still have unstable vibrations.", "The values leave out spin–orbit coupling."], "caution": "The crystal's structure or ground state is in some doubt; see the notes after the results.", "values": {"bulk_modulus_GPa": 117, "shear_modulus_GPa": 63.5, "young_modulus_GPa": 161, "poisson_ratio": 0.27, "elastically_stable": true, "elastic_constants_GPa": {"C11": 182, "C12": 91.8, "C13": 65.6, "C22": 228, "C23": 58.7, "C33": 216, "C44": 48.6, "C55": 75.5, "C66": 63.5}, "density_g_per_cm3": 9.78, "hydrostatic_bulk_modulus_GPa": 117, "bulk_modulus_bounds_GPa": [117, 118], "shear_modulus_bounds_GPa": [62.3, 64.8], "universal_anisotropy_index": 0.22, "bulk_over_shear_modulus": 1.84, "young_moduli_along_x_y_z_GPa": [137, 178, 189], "linear_compressibilities_along_x_y_z_per_TPa": [3.24, 2.31, 3.02], "longitudinal_sound_speed_km_per_s": 4.54, "transverse_sound_speed_km_per_s": 2.55, "mean_sound_speed_km_per_s": 2.84, "debye_temperature_K": 312, "minimum_lattice_thermal_conductivity_W_per_m_K": 0.73}, "structure": {"cell": {"a": 21.147, "b": 3.762, "c": 5.98}, "sites": [["Ir", "4c", 0.0764, 0.25, 0.0692], ["Ir", "4c", 0.3048, 0.25, 0.057], ["Se", "4c", 0.1223, 0.25, 0.4501], ["Se", "4c", 0.2617, 0.25, 0.6814], ["Se", "4c", 0.3614, 0.25, 0.4264], ["Se", "4c", 0.491, 0.25, 0.7236]], "relaxed_in": "r²SCAN", "starting_structure": "a measured one from the Crystallography Open Database"}, "ground_state": {"method": "r²SCAN", "program": "our DFT code", "energy_above_hull_meV_per_atom": 0, "magnetic_order": "none"}, "notes_on_the_results": {"notes": ["The remaining notes are on the crystal's structure and ground state.", "Only estimates put some other structures of this formula higher, so one may still be lower. They rest partly on a stored DFT result in VASP's r²SCAN, shifted by a fit to the scale of our DFT code's r²SCAN, and partly on a structure that a learned potential relaxed, and DFT didn't.", "In r²SCAN, a gap as narrow as this crystal's is often half the real one, or less."]}, "run_times": {"this_property": ["Our DFT code, r²SCAN relaxation in a fixed cell for the elastic constants, 6 runs (24 atoms, 561 k-points): from 75 s to 4.0 min (both of those: 7 steps) on 16 vCPUs, summing to 13 min.", "Our DFT code, r²SCAN relaxation in a fixed cell for the elastic constants (24 atoms, 561 k-points, 4 steps): 5 s on one H100 GPU.", "Our DFT code, r²SCAN single point for the elastic constants (24 atoms, 561 k-points): 2.7 min on 4 vCPUs (Intel Xeon Platinum 8488C).", "Together these used 3.6 vCPU-hours and 5 s of an H100."]}}